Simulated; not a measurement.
{"formula": "CuTe", "space_group": "Pmmn", "property": "one free layer's structure and bands, and the energy to peel it off the crystal", "method": {"name": "r²SCAN+rVV10", "program": "dft", "known_error": "In our tests its exfoliation energies lay within the wide scatter of measurements for three crystals and 35% under the one measurement for a fourth, and of gapless layers only graphene has been compared, whose work function it put 0.3 eV too low."}, "notes": ["The layer's values leave out spin–orbit coupling.", "The shortest contact between the crystal's layers is Te–Te.", "The layer was relaxed with about 14 Å of vacuum between its images, keeping its symmetry, and wasn't tested for distortions or unstable vibrations. Its cell is converged to about 0.3% by its stress, with any steps made between relaxations in fixed cells.", "The space group and the ground state are the bulk crystal's, as are the sizes of the errors in the later notes, though their warnings about the method hold for the layer too."], "structure": {"free_layer": {"layer_group_in_its_standard_setting": "pmmn", "cell": {"a": 3.226, "b": 3.956, "gamma": 90.0}, "columns": ["element", "x", "y", "height_Å"], "atoms": [["Cu", 0.75, 0.75, -0.243], ["Cu", 0.25, 0.25, 0.243], ["Te", 0.75, 0.25, -1.912], ["Te", 0.25, 0.75, 1.912]], "relaxed_in": "r²SCAN+rVV10"}, "bulk_crystal": {"origin_choice": 2, "cell": {"a": 3.239, "b": 3.969, "c": 7.063}, "sites": [["Cu", "2a", 0.25, 0.25, 0.0349], ["Te", "2b", 0.25, 0.75, 0.2694]], "relaxed_in": "r²SCAN+rVV10", "starting_structure": "a measured one from the Crystallography Open Database"}}, "values": {"exfoliation_energy_meV_per_Å2": 21.2, "exfoliation_energy_meV_per_atom": 68, "layer_band_gap_eV": 0.0, "layer_states_at_fermi_level_per_eV_per_atom": 0.31, "layer_work_function_eV": 4.66, "layer_magnetic_order": "none", "layer_thickness_between_outermost_nuclei_Å": 3.82, "layer_strain_when_freed_percent": {"least": -0.4, "greatest": -0.3}, "layer_spacing_in_the_crystal_Å": 7.06, "shortest_contact_between_layers_Å": 4.14}, "ground_state": {"method": "r²SCAN+rVV10", "program": "dft", "energy_above_hull_meV_per_atom": 0, "magnetic_order": "none"}, "run_times": {"this_property": ["r²SCAN+rVV10 single point, 3 runs (4 atoms, 2,380 k-points): 6 to 21 s each on 16 vCPUs (AMD EPYC), summing to 36 s.", "r²SCAN+rVV10 single point, 4 runs (4 atoms, 238 k-points, cell with vacuum): from 9 s to 45 s (spin-polarised) on 4 vCPUs (AMD EPYC), summing to 1.7 min.", "r²SCAN+rVV10 relaxation in a fixed cell, 4 runs (4 atoms, 238 k-points, cell with vacuum): from 12 s (3 steps) to 35 s (4 steps) on 16 vCPUs, summing to 1.8 min.", "r²SCAN+rVV10 single point with band energies (4 atoms, 238 k-points, bands at 210 k-points, cell with vacuum): 14 s on 16 vCPUs (AMD EPYC).", "Together these used 48 vCPU-minutes."]}}